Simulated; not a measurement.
{"formula": "Hf2RhIrAs2", "space_group": "Pm", "property": "point defect", "of": {"defect": "Rh vacancy", "site": ["Rh", "1a", 0.1869, 0, 0.5631]}, "method": {"name": "HSE06 supercell at one k-point, with the atoms held where r²SCAN left them after a search in PBEsol, and corrected for its size", "program": "VASP 6.6.1, with our DFT code for the band gap and the permittivities, and pydefect 0.10.1 for the correction"}, "notes": ["This method can miss carriers that trap themselves on low-spin Co in its oxides, so it may miss one on Ir and Rh here, and a shallow level may in truth be deep.", "A shallow level's depth isn't the hybrid's own, since the model takes its mass and permittivity from the study in r²SCAN.", "The remaining notes are on the crystal's structure and ground state.", "The ground state's band edges weren't searched for again with spin–orbit coupling, so its gap with that may be too wide. The ground state's two gaps alone don't show whether spin–orbit coupling has inverted the bands."], "caution": "Some of these results are doubtful; see the notes after them.", "values": {"host_band_gap_eV": 0.56, "stable_charges": [1, 0], "transition_levels": [{"charges": "+1/0", "above_valence_band_eV": 0.56, "below_conduction_band_eV": 0.0, "kind": "shallow donor"}]}, "structure": {"cell": {"a": 7.436, "b": 4.293, "c": 14.236, "beta": 100.03}, "sites": [["Hf", "1a", 0, 0, 0], ["Hf", "1a", 0.2478, 0, 0.7499], ["Hf", "1a", 0.4981, 0, 0.5008], ["Hf", "1a", 0.7495, 0, 0.2484], ["Hf", "1b", 0.0023, 0.5, 0.5011], ["Hf", "1b", 0.2491, 0.5, 0.2484], ["Hf", "1b", 0.5, 0.5, 0.0011], ["Hf", "1b", 0.7522, 0.5, 0.7512], ["Rh", "1a", 0.1869, 0, 0.5631], ["Rh", "1a", 0.6876, 0, 0.0611], ["Rh", "1a", 0.9374, 0, 0.8135], ["Rh", "1b", 0.1862, 0.5, 0.0614], ["Ir", "1a", 0.4377, 0, 0.3128], ["Ir", "1b", 0.438, 0.5, 0.8132], ["Ir", "1b", 0.6882, 0.5, 0.5628], ["Ir", "1b", 0.9372, 0.5, 0.3131], ["As", "1a", 0.125, 0, 0.3754], ["As", "1a", 0.3744, 0, 0.124], ["As", "1a", 0.6254, 0, 0.8753], ["As", "1a", 0.8756, 0, 0.6258], ["As", "1b", 0.1244, 0.5, 0.8752], ["As", "1b", 0.3746, 0.5, 0.6255], ["As", "1b", 0.6249, 0.5, 0.3752], ["As", "1b", 0.8745, 0.5, 0.1241]], "relaxed_in": "r²SCAN", "starting_structure": "a calculated one from the Open Quantum Materials Database"}, "ground_state": {"method": "r²SCAN", "program": "our DFT code", "energy_above_hull_meV_per_atom": 0, "magnetic_order": "none"}, "notes_on_the_results": {"notes": ["Charges from +3 to −1 were calculated, in a supercell of 96 atoms whose images lie 11.4 Å apart. There, at one mean-value k-point, away from Γ, VASP relaxed twelve defect structures with PBEsol, and then, with r²SCAN, the best at each charge that the defect held. A relaxation stops, often at its first step in the second functional, once it is predicted to gain under 4 meV more in the first or 8 meV in the second, and that gain is counted. One that runs out of steps may have up to 50 meV left. The size correction (after Kumagai and Oba) uses a static permittivity of 20, from our DFT code's perturbation theory with r²SCAN. That functional gives this crystal a direct gap of only 0.24 eV, so the permittivity is a rough one, from a coarse k-mesh that avoids the points of high symmetry. Of three sites it is on the one that is lowest at a charge of +1, by 0.04 and 0.06 eV in PBEsol. Its other charges were started only there, and on another site its levels may differ. Of the four sites that Rh has, only three were calculated.", "VASP then ran HSE06 on two of the defect's structures and on the perfect cell, with the atoms held. Those are the states that were stable in r²SCAN or might become so, and the hybrid hasn't tested any other charge. The valence-band top is the perfect cell's highest level, moved by r²SCAN's step from its k-point to the true top, and the gap of 0.6 eV is HSE06's by our DFT code. These values leave out spin–orbit coupling, which narrows the ground state's gap by 0.08 eV.", "As the Fermi level rises through the gap, the defect's charge goes from +1 to 0. (+1/0) is shallow: no deeper state of its electron was found, and a hydrogen-like model with a calculated band mass of 0.12 free-electron masses binds it by under 0.01 eV. No negative state was found to be stable in the gap.", "Counting from the valence-band top, the study from r²SCAN's energies, in the same gap, has (+1/0) shallow, under 0.01 eV from the conduction-band bottom by a hydrogen-like model.", "At a charge of +1, its 4 nearest Hf (at first 2.62 Å away) move about 0.2 Å inwards, and its 4 nearest As (at first 2.63 Å away) move by under 0.05 Å on average.", "In HSE06 some of the charge is in a band at a charge of 0, so that state is left out.", "These further numbers aren't settled. A state at a charge of 0 isn't counted, since some of the charge is in a band. If it is counted, then by HSE06's own states, at +1 and 0, (+1/0) lies 0.51 eV inside the conduction band. The energy of so spread an electron depends on the cell. At its one k-point, the perfect crystal's lowest empty level lies 0.66 eV above the conduction-band bottom, and the electron gains up to 0.07 eV by exchange with itself.", "The remaining notes are on the crystal's structure and ground state.", "In r²SCAN, a gap as narrow as this crystal's is often half the real one, or less."], "on_the_method": {"known_error": "This sort of defect wasn't checked systematically, but donors' levels deeper than 0.1 eV were 0.3 eV from measured ones on average, and anion vacancies' 0.5 eV."}}, "run_times": {"this_property": ["Our DFT code, r²SCAN single point (24 atoms, 24 k-points): 35 s on 4 vCPUs (AMD EPYC).", "Our DFT code, HSE06 single point with band energies, 2 runs (24 atoms, 40 k-points): 13 min (bands at 5 k-points) and 13 min (bands at 2 k-points) on 32 vCPUs (AMD EPYC).", "Our DFT code, r²SCAN single point with band energies (24 atoms, 40 k-points, bands at 4 k-points): 55 s on 4 vCPUs (AMD EPYC).", "Our DFT code, r²SCAN DFPT permittivity and Born charges with their ground state (24 atoms, 18 k-points): 15 min on 16 vCPUs (AMD EPYC).", "Our DFT code, r²SCAN DFPT Γ-point phonons with their ground state (24 atoms, 18 k-points): 3.0 h on 16 vCPUs (AMD EPYC).", "pydefect, finite-size charge corrections, 12 runs: 2 to 3 s each on 4 vCPUs (AMD EPYC), summing to 31 s.", "Its runs, timed or not, include those on the perfect crystal, and the semilocal search for the defect's structures."]}}